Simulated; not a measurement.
{"formula": "CeB4", "space_group": "P4/mbm", "property": "relaxed structure and ground state", "method": {"name": "PBE", "program": "dft", "in_general": "The crystal is relaxed with density functional theory in a plane-wave PAW code, using PBE, a GGA functional, with spin. DFT starts from a learned potential's guess (PET-MAD or PET-OMat) where that lies near the starting structure, and from the starting structure too where the guess goes far. A few collinear magnetic orders are tried wherever a moment survives, and the relaxation keeps the starting symmetry unless such an order lowers it. All this is at 0 K, for perfectly ordered crystals, without zero-point energy, spin–orbit coupling, a Hubbard U or long-range dispersion forces."}, "notes": ["Ce's 4f electrons are in the valence. Functionals often place such levels poorly, and we haven't tested PBE on them."], "structure": {"cell": {"a": 7.175, "c": 4.075}, "sites": [["Ce", "4g", 0.1868, 0.6868, 0], ["B", "4e", 0, 0, 0.202], ["B", "4h", 0.4119, 0.9119, 0.5], ["B", "8j", 0.0386, 0.1761, 0.5]], "relaxed_in": "PBE", "starting_structure": "a measured one from the Crystallography Open Database", "before_relaxation": {"space_group": "P4/mbm", "cell": {"a": 7.203, "c": 4.101}, "sites": [["Ce", "4g", 0.1855, 0.6855, 0], ["B", "4e", 0, 0, 0.202], ["B", "4h", 0.412, 0.912, 0.5], ["B", "8j", 0.0388, 0.1745, 0.5]]}}, "values": {"volume_Å3_per_atom": 10.49, "density_g_per_cm3": 5.81, "formation_energy_eV_per_atom": -0.626, "band_gap_eV": 0.0, "magnetic_order": "none"}, "measured": ["Measured at an unlisted temperature: a = 7.203 Å and c = 4.101 Å (Zeitschrift für Naturforschung B 62, 896, 2007; COD 7209492). The relaxed volume is 1.4% smaller. In the measured cell, the relaxed fractional coordinates put every atom within 0.02 Å of its measured place."], "notes_on_the_results": {"notes": ["Relaxed CeB₄: space group P4/mbm, 20 atoms in the primitive cell, 10.49 Å³ per atom, 5.81 g/cm³", "Neighbours: Ce has 18 B at 2.74 to 3.06 Å and 5 Ce (4 at 3.70 and 1 at 3.79 Å). B1 has 5 B (1 at 1.65 and 4 at 1.77 Å) and 4 Ce at 2.74 Å. B2 has 3 B (2 at 1.73 and 1 at 1.79 Å) and 6 Ce (4 at 2.92 and 2 at 3.06 Å). B3 has 5 B (1 at 1.73, 2 at 1.77 and 2 at 1.83 Å) and 4 Ce (2 at 2.78 and 2 at 2.84 Å).", "Formation energy: −0.626 eV per atom, from fcc Ce (space group Fm-3m) and α-rhombohedral B (space group R-3m).", "Magnetism: no moments. No lower state came from starting with parallel or opposed spins. The first, coarse run had moments, which died in the relaxation.", "Band gap (PBE): none, so it is a metal. The density of states at the Fermi level, averaged over about 0.1 eV, is 0.66 per eV per atom."]}, "run_times": {"this_calculation": ["PBE single point, 8 runs (20 atoms): from 4 s (160 k-points, light settings) to 70 s (160 k-points, spin-polarised, light settings) on 4 vCPUs (AMD EPYC), summing to 3.2 min.", "PBE single point, 3 runs (40 atoms, 96 k-points, spin-polarised, light settings): 13 to 37 s each on 16 vCPUs, summing to 75 s.", "PBE relaxation, 2 runs (20 atoms, 180 k-points, spin-polarised, 6 steps): 31 to 33 s each on 16 vCPUs (AMD EPYC).", "PBE single point with band energies (20 atoms, 216 k-points, bands at 128 k-points): 7 s on 16 vCPUs (AMD EPYC).", "Together these used 52 vCPU-minutes."]}}